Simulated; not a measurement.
{"formula": "Ag7NbS6", "space_group": "Pc", "property": "band gap", "method": {"name": "HSE06, without phonons or spin–orbit coupling, but for the values that name the coupling", "program": "dft", "known_error": "In our tests on nine compounds of Cu with an early transition metal, HSE06 was usually too wide, by 0.3 eV on average, and in two such oxides of Ag it was within 0.25."}, "caution": "The crystal's structure or ground state is in some doubt; see the notes after the results.", "values": {"band_gap_eV": 1.76, "gap_type": "direct", "valence_top_at": "Γ", "conduction_bottom_at": "Γ", "least_direct_gap_eV": 1.76, "band_gap_with_spin_orbit_eV": 1.75}, "structure": {"cell": {"a": 7.598, "b": 7.315, "c": 13.208, "beta": 125.82}, "sites": [["Ag", "2a", 0, 0.0079, 0], ["Ag", "2a", 0.1468, 0.417, 0.7854], ["Ag", "2a", 0.3162, 0.4511, 0.6336], ["Ag", "2a", 0.4024, 0.16, 0.2181], ["Ag", "2a", 0.416, 0.0613, 0.9904], ["Ag", "2a", 0.6742, 0.1464, 0.7293], ["Ag", "2a", 0.7911, 0.3722, 0.9389], ["Nb", "2a", 0.6815, 0.2569, 0.5015], ["S", "2a", 0.1736, 0.2915, -0.0099], ["S", "2a", 0.3077, 0.2479, 0.3751], ["S", "2a", 0.4223, 0.2085, 0.782], ["S", "2a", 0.808, 0.2722, 0.3776], ["S", "2a", 0.765, 0.4846, 0.118], ["S", "2a", 0.8312, 0.0017, 0.6318]], "relaxed_in": "r²SCAN", "starting_structure": "a calculated one from the Materials Project"}, "ground_state": {"method": "r²SCAN", "program": "dft", "energy_above_hull_meV_per_atom": 29, "band_gap_eV": 1.18, "magnetic_order": "none"}, "notes_on_the_results": {"notes": ["The gap with spin–orbit coupling is HSE06's, less the 0.01 eV that the coupling takes from the gap in r²SCAN on this structure.", "The remaining notes are on the crystal's structure and ground state.", "The crystal's relaxation moved far from the starting structure."]}, "run_times": {"this_property": ["HSE06 single point with band energies (28 atoms, 24 k-points, bands at 4 k-points): 64 s on 32 vCPUs (AMD EPYC).", "r²SCAN+SOC single point with band energies (28 atoms, 18 k-points, with a search for the band edges over many further k-points): 4.4 min on 16 vCPUs (AMD EPYC).", "Together these used 1.8 vCPU-hours.", "Of these, the runs added for a study of the band edges with spin–orbit coupling (methods run: r²SCAN+SOC) used 71 vCPU-minutes.", "A calculation may also rest on runs that weren't added for it."]}}